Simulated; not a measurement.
{"compound": "Ti(C7H7)(C5H5)", "formula": "C12H12Ti", "g_per_mol": 204.1, "ligands_with_charges_guessed_from_their_bond_lengths": {"C7H7": "C1=CC=C[CH-]C=C1, bound by 7 C in the start", "C5H5": "c1cc[cH-]c1, bound by 5 C in the start"}, "crystal": "This packing is hypothetical. The start is the measured structure of Zr(C7H7)(C5H5) (at 133 K, Tamm et al., 2005, doi:10.1021/om050192c; COD 4061467), with its Zr replaced by Ti. A real crystal of the compound, if there is one, may pack or join in another way, which would probably make it less volatile. As it's used here, it's in Pnma and is made of molecules, with 4 C12H12Ti in a primitive cell.", "method": "Plane-wave PAW DFT in VASP 6.6.1, at 520 eV, without spin–orbit coupling. rev-vdW-DF2 relaxed the crystal, with its cell and in its starting symmetry unless a mode at Γ proved clearly unstable, and the free molecule. r²SCAN-D4, r²SCAN+rVV10 and, in all but the dearest crystals, PBE0-D4 are single points on those structures. The compound is taken to stay this crystal and to evaporate whole: melting, other crystal forms, the loss of a ligand and decomposition weren't calculated, so a value doesn't show that it can be sublimed. Each molecule is in a cube that keeps it over 9 Å from its images, with a dipole correction. The crystal's k-mesh is 2×2×2 for its energies, in a primitive cell of 7.9×10.6×10.8 Å. PBE0's exact exchange is cut off at 7 Å in both phases. No larger or smaller molecule was tried in the vapour. Every method shares rev-vdW-DF2's harmonic vibrations. The crystal has no thermal expansion or disorder, which overstates the entropy of sublimation and the pressure. The gas is ideal, with one conformer and any mirror image. Above its melting point the real pressure is the liquid's, which is lower. The vibrations come from finite differences, of 0.007 Å in the gas and 0.015 Å in the crystal, in a cell of 200 atoms at one k-point, with Phonopy and no dipole–dipole correction. Imaginary modes count as real, and none as under 8 cm⁻¹. By our own approximation, each group that can turn has a weak further spring, so that its entropy tends to a free rotor's and doesn't grow without limit.", "known_errors": ["In a check against measurements, rev-vdW-DF2 met our marks for enthalpies and temperatures, but missed our mark for changes between like compounds. They're mostly halides, carbonyls, cyclopentadienyls and β-diketonates, with no amide or alkoxide. Some vibrations, single points and gases' shapes were redone after its first scores.", "On 69 measured crystals the enthalpy's mean error was 13% in rev-vdW-DF2, 13% in r²SCAN-D4, 19% in r²SCAN+rVV10 and 11% in PBE0-D4, with biases of +8%, +3%, +17% and +3%. Part of that is the measurements', as two of one compound differ by 13% on average, in the 39 that have several. In rev-vdW-DF2 the change between 92 like pairs was off by 14 kJ/mol (81% of its mean size), with the right sign in 40 of the 53 changes of 10 kJ/mol or more.", "On 29, the kelvins at which a measured pressure is reached were off by 8%, 12%, 8% and 12%, in that order of methods, and the pressures by a mean 1.0, 1.6, 1.0 and 1.7 powers of ten. For the 16 metal-organics, hypothetical packings included, log10 of the calculated pressure over the measured one averaged +1.2, +1.9, +0.1 and +2.4, and 9 M(acac)3's entropies of sublimation were 12 to 20% too high, which r²SCAN+rVV10's high enthalpies offset.", "Hypothetical packings were off by 24% in 25 enthalpies and 15% in 6 temperatures, in rev-vdW-DF2. The worst temperature, ZrBr4's, was off by -44%.", "A second DFT program, our DFT code, repeated 44 early crystals' static energies on the same structures. It differed by a mean 1.5% in r²SCAN+rVV10, but was always lower in rev-vdW-DF2: by 4 to 7% for compounds with carbon, and by up to 18% for halides.", "In small crystals, 680 eV (six tested) or finer grids (five) moved the static energies by 0.6% at most. Another 3 Å on the least vacuum and the mesh's least repeat (eleven) moved them by up to 0.3%, or 2% in SbI3. A larger cell for the vibrations moved six crystals' entropies by up to 1.6%, and their lowest optical modes by up to 7%, but in 39 whose first cell had forces of over 0.04 eV/Å it moved the entropy by up to 6%, and in 17 of those a low mode by 10 to 58%. ", "For a random 30 early molecules of over 35 atoms, a longer search of the gas's shapes, from another seed, gained at most 0.6 kJ/mol (0.3% of the static energy). "], "spin": {"net_unpaired_electrons": "0", "about": "The lowest that was found in r²SCAN, for the molecule relaxed in each of its lower spins. It's held in both phases, with the crystal's molecules parallel.", "others_in_kJ_per_mol_above_it": {"2": 102}}, "sublimation": [{"change": "Ti(C7H7)(C5H5), crystal → Ti(C7H7)(C5H5), gas", "static_energy_kJ_per_mol": {"rev-vdW-DF2": 103.1, "r²SCAN-D4": 92.1, "r²SCAN+rVV10": 107.4, "PBE0-D4": 89.0, "range": "18.4 kJ/mol, 19% of their mean size"}, "enthalpy_at_298_K_kJ_per_mol": {"rev-vdW-DF2": 97.0, "r²SCAN-D4": 86.0, "r²SCAN+rVV10": 101.3, "PBE0-D4": 82.9, "range": "18.4 kJ/mol, 20% of their mean size"}, "entropy_at_298_K_and_1_bar_J_per_mol_K": 187, "zero_point_change_kJ_per_mol": -3.3}], "vapour_pressure_over_the_crystal": {"°C": [25, 75, 125, 175], "log10_Pa": {"r²SCAN-D4": [-0.3, 1.9, 3.5, 4.7], "r²SCAN+rVV10": [-3.0, -0.4, 1.5, 2.9], "PBE0-D4": [0.3, 2.3, 3.9, 5.0]}, "K_at_which_it_is_133_Pa_(1_Torr)": {"rev-vdW-DF2": 402, "r²SCAN-D4": 355, "r²SCAN+rVV10": 420, "PBE0-D4": 342, "range": "78 K, 21% of their mean size"}}, "parts_of_the_first_static_energy_kJ_per_mol": {"parting_the_rigid_molecules_in_rev-vdW-DF2": 104.1, "their_relaxing_in_the_gas_in_rev-vdW-DF2": -1.0, "the_D4_term_of_r²SCAN-D4": 52.1, "the_D4_term_of_PBE0-D4": 87.6}, "in_rev-vdW-DF2": {"mean_bonds_Å": {"relaxed_crystal": {"Ti–C": 2.26}, "gas": {"Ti–C": 2.26}}, "crystal": {"density_g_per_cm3": 1.496, "short_contacts_between_molecules_Å": {"C···H": 2.53, "H···H": 2.27, "C···C": 3.55}, "lowest_optical_modes_at_Γ_cm-1": "27 28 30 42 47 47 51 51 56 57 57 62", "space_group": "Pnma", "hall_symbol": "-P 2ac 2n", "cell_Å_and_degrees": [10.792, 10.562, 7.949, 90.0, 90.0, 90.0], "fractional_sites": "Ti 0.1420 0.7500 0.4536; C 0.3454 0.7500 0.4733; C 0.3063 0.6282 0.4161; C 0.2165 0.5980 0.2902; C 0.1438 0.6823 0.1901; C 0.0994 0.7500 0.7397; C 0.0419 0.6407 0.6685; C 0.9495 0.6826 0.5527; H 0.4042 0.7500 0.5850; H 0.3387 0.5479 0.4910; H 0.1907 0.4981 0.2825; H 0.0689 0.6387 0.1180; H 0.1749 0.7500 0.8307; H 0.0661 0.5428 0.6962; H 0.8903 0.6232 0.4747"}, "gas": {"Ti(C7H7)(C5H5)": {"search": "The learned potential OrbMol-v2 relaxed 16 shaken starts, with any groups turned, and no other isomer tried. DFT relaxed the shape that it has in the crystal's start, and the potential's lowest. They ended within 0.3 kJ/mol. One ring was then turned halfway to its next atom and it was relaxed again, which gained under 0.3 kJ/mol, if anything.", "ligand_atoms_at_bonding_distance": "Ti has 12 C", "dipole_D": 1.53, "symmetry_within_0.3_Å": {"symmetry_number": 1}, "structure_Å": "Ti -0.021 -0.004 0.003; C 1.718 -0.292 1.340; C 1.790 -1.243 0.278; C 1.416 1.101 1.268; C 1.581 -1.035 -1.119; C 1.115 1.888 0.116; C 1.251 0.176 -1.798; C 1.044 1.477 -1.249; C -1.879 -0.110 1.401; C -1.672 -1.408 0.853; C -2.189 0.776 0.330; C -1.855 -1.324 -0.557; C -2.175 0.025 -0.880; H 1.773 -0.709 2.347; H 1.895 -2.285 0.587; H 1.276 1.601 2.228; H 1.550 -1.939 -1.729; H 0.778 2.906 0.318; H 0.999 0.068 -2.855; H 0.655 2.223 -1.944; H -1.789 0.162 2.450; H -1.397 -2.301 1.410; H -2.379 1.843 0.418; H -1.745 -2.142 -1.266; H -2.351 0.419 -1.878"}}}, "doubts": ["Some of these results are doubtful; see the notes after them."], "notes_on_the_results": {"doubts": ["Free Ti(C7H7)(C5H5) has 1 mode under 15 cm⁻¹ in size. Unless it's only a group's turning, such a mode swings too far in the harmonic model, and each may overstate the pressure two to four times."]}, "run_times": ["r²SCAN single point on a molecule, to choose its spin, in VASP, 4 runs (25 atoms): 49 to 171 s each on 16 vCPUs (AMD EPYC, Intel Xeon).", "rev-vdW-DF2 relaxation of a molecule in VASP, 4 runs (25 atoms): 524 to 1,129 s each on 16 vCPUs (AMD EPYC).", "rev-vdW-DF2 relaxation of a crystal and its cell in VASP (100 atoms): 597 s on 16 vCPUs (Intel Xeon).", "rev-vdW-DF2 force constants of a crystal by finite differences in VASP, 2 runs (200 atoms): 4,772 to 5,107 s each on 16 vCPUs (AMD EPYC).", "phonons and free energies from the force constants, in Phonopy (100 atoms): 3 s on 4 vCPUs (Intel Xeon).", "single points on a crystal, up to r²SCAN+rVV10, in VASP (100 atoms): 276 s on 16 vCPUs (AMD EPYC).", "single points on a crystal, up to PBE0, in VASP (100 atoms): 1,726 s on 16 vCPUs (Intel Xeon).", "rev-vdW-DF2 single point on a molecule in its crystal's shape, in VASP (25 atoms): 77 s on 16 vCPUs (AMD EPYC).", "a search of a molecule's shapes, with the learned potential OrbMol-v2 (25 atoms): 33 s on 8 vCPUs (AMD EPYC).", "rev-vdW-DF2 force constants of a molecule by finite differences in VASP, 2 runs (25 atoms): 1,263 to 1,352 s each on 16 vCPUs (AMD EPYC, Intel Xeon).", "single points on a molecule, up to r²SCAN+rVV10, in VASP (25 atoms): 239 s on 16 vCPUs (AMD EPYC).", "single points on a molecule, up to PBE0, in VASP (25 atoms): 160 s on 16 vCPUs (Intel Xeon)."]}